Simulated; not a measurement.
{"material": "amorphous In₄₁Sn₃₆Ga₂₃ oxide", "nominal_atomic_percent": {"Ga": 8.58, "In": 15.3, "O": 62.69, "Sn": 13.43}, "how_its_cells_were_made": "The learned potential PET-MAD-S 1.6 cooled 6 melts of about 100 atoms (starting temperature 3600 to 4000 K) at 80 to 250 K/ps, with its pressure corrected to DFT's, to 45% of their starting temperature, and then to 300 K in a few ps. VASP, in r²SCAN+rVV10 without spin, then relaxed each glass's atoms and volume at 0 K. Springs kept the hot anions from pairing. So fast a quench leaves more disorder than a real glass has, and the composition may really crystallise or unmix.", "cell": "Number 6 of 6. One cell's values scatter about the glass's.", "atoms_in_the_cell": {"Ga": 9, "In": 15, "O": 62, "Sn": 13}, "structure": {"method": "A learned potential's quench, last relaxed in r²SCAN+rVV10 by our DFT code.", "cubic_cell_side_angstrom": 10.862, "positions_angstrom": {"Ga": [[8.24, 9.81, 6.62], [8.8, 5.01, 0.98], [1.62, 4.29, 6.69], [5.64, 9.08, 5.68], [1.94, 6.06, 9.22], [2.2, 1.54, 1.99], [10.81, 8.57, 6.15], [10.43, 10.14, 9.44], [7.51, 0.02, 10.63]], "In": [[2.66, 8.92, 0.42], [2.7, 9.49, 8.18], [6.83, 7.61, 0.88], [7.08, 4.84, 3.83], [3.93, 10.0, 3.27], [3.5, 3.88, 3.99], [0.63, 5.97, 3.71], [9.02, 7.23, 8.95], [5.07, 1.05, 7.78], [3.13, 7.17, 5.99], [10.46, 7.67, 1.05], [10.2, 3.93, 9.09], [5.75, 8.62, 8.81], [4.38, 6.68, 2.88], [2.33, 1.15, 5.48]], "O": [[6.45, 9.93, 7.25], [8.77, 3.61, 4.47], [9.63, 2.99, 7.23], [3.57, 10.85, 6.81], [10.49, 8.35, 9.84], [6.27, 0.27, 1.28], [4.2, 9.73, 9.87], [4.1, 8.47, 1.86], [0.98, 9.17, 1.64], [7.27, 4.3, 1.77], [8.78, 1.66, 2.55], [6.85, 7.18, 2.87], [9.42, 10.76, 7.98], [3.63, 1.59, 9.32], [5.33, 4.1, 9.32], [1.27, 6.46, 1.7], [1.4, 10.56, 9.63], [2.03, 10.31, 4.11], [10.12, 3.64, 1.26], [8.22, 0.72, 5.79], [3.25, 0.13, 1.32], [0.25, 4.9, 5.56], [4.51, 8.19, 7.2], [5.27, 6.3, 0.76], [1.63, 8.47, 6.72], [0.4, 5.43, 10.23], [1.1, 3.9, 3.02], [7.27, 4.4, 6.79], [1.13, 1.02, 7.3], [6.22, 2.64, 3.55], [5.53, 2.31, 6.33], [7.98, 1.91, 0.04], [2.65, 6.05, 4.3], [10.7, 7.83, 4.44], [5.45, 10.67, 4.55], [10.61, 1.94, 9.79], [1.88, 2.58, 0.49], [9.34, 9.07, 2.57], [5.13, 5.2, 4.18], [3.17, 1.83, 3.51], [2.42, 7.8, 9.56], [1.35, 3.57, 8.38], [2.37, 5.82, 7.43], [7.48, 8.87, 5.12], [0.38, 1.03, 2.26], [9.74, 5.63, 7.88], [10.38, 10.22, 5.34], [4.39, 8.23, 4.56], [7.14, 9.06, 10.32], [9.28, 8.3, 7.11], [2.89, 4.98, 10.36], [9.55, 6.12, 2.59], [3.47, 4.64, 1.98], [8.67, 6.77, 0.25], [6.17, 0.68, 9.47], [8.36, 4.42, 9.99], [8.25, 6.14, 5.06], [6.93, 6.84, 8.78], [9.38, 10.59, 0.07], [2.78, 3.21, 5.81], [0.24, 1.86, 4.9], [5.07, 2.58, 0.85]], "Sn": [[6.95, 4.83, 8.63], [10.27, 2.84, 3.4], [1.67, 1.75, 9.18], [10.12, 1.19, 6.54], [4.68, 0.71, 10.85], [1.5, 4.58, 0.99], [6.92, 2.25, 1.72], [6.56, 1.4, 5.0], [8.56, 7.69, 3.85], [9.17, 4.71, 6.18], [0.19, 9.93, 3.35], [4.64, 4.49, 0.28], [9.85, 1.59, 0.74]]}}, "density": {"method": "The volume that VASP's r²SCAN+rVV10 gave after the learned potential's quench.", "known_error": "It was 4% from the measured density (root mean square) in 45 oxide glasses and dense films.", "g_per_cm3": 6.33}, "thermal_conductivity": {"method": "Calculated by the harmonic theory of Allen and Feldman, in r²SCAN+rVV10 without spin, by our plane-wave PAW DFT code. That relaxed the cell's atoms again at its volume, to 0.003 eV/Å, and found its force constants by perturbation theory, at 500 eV and Γ. They were interpolated to 4×4×4 wavevectors, with the long-ranged forces of the Born charges. A mode's diffusivity sums its couplings to the others by the heat flux, and we gave that sum's delta function a Gaussian's standard deviation of 1.1 meV, which is four spacings of the lower half of the modes. The modes have Bose–Einstein statistics, and the structure is frozen at every temperature. Anharmonicity, the long free paths of sound waves, any electrons' heat and a film's interfaces are left out.", "known_error": "It usually reads low, and it failed its check on films. For about 55 bulk oxide glasses at room temperature, it gave a median 0.8 of the measured value, and 0.65 to 1.1 for eight in ten. About a quarter of those were measured as diffusivities, which we multiplied by our own heat capacities. For 19 oxide and nitride films the median was 0.8 too, but that range was 0.5 to 1.6, and it predicted the changes between one laboratory's films no better than assuming none. In–Zn and In–Ga–Zn oxides read 0.45 to 0.75, and no oxide of Hf or Zr could be checked. Other temperatures are nearly unchecked, and the cold values can be much lower still, as Si₃N₄'s was at 100 K.", "at_300_k_w_per_m_k": 0.727, "along_x_y_and_z_at_300_k_w_per_m_k": [0.702, 0.708, 0.771], "by_temperature_w_per_m_k": {"100 K": 0.401, "150 K": 0.531, "200 K": 0.621, "250 K": 0.683, "300 K": 0.727, "400 K": 0.781, "500 K": 0.81, "600 K": 0.828}}, "dielectric_response": {"method": "Perturbation theory in r²SCAN+rVV10 by our DFT code, on a shifted 2×2×2 mesh, with the ions' part from the harmonic modes at Γ. One soft mode can dominate that part in a cell.", "known_error": "These weren't themselves checked against measurements. In 356 oxide cells both constants were a median 2% above those of a method in VASP, whose static constant erred by about 25% against measured oxides. That one was 1.6 to 1.8 times too high for five of nine films with much La or Zr, and only 0.4 to 0.6 of the four highest measured constants, those of Nb₂O₅, SrTa₂O₆, LaLuO₃ and a bismuth borate.", "electronic_dielectric_constant": 4.13, "static_dielectric_constant": 14.3, "mean_born_charges_e": {"Ga": 3.0, "In": 3.29, "O": -2.07, "Sn": 3.98}}, "notes_on_the_results": {"remarks": ["1 of the 6 melts showed Bragg peaks at first, and ended amorphous only when cooled again, faster."]}, "run_times": ["r²SCAN+rVV10 relaxation, perturbation theory with a field and Allen–Feldman sums in our DFT code (99 atoms): 798 s on 16 vCPUs (AMD EPYC)."]}